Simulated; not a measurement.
{"formula": "Cr2Co5Ni4", "space_group": "C2/m", "property": "relaxed structure and formation energy", "method": {"name": "r²SCAN", "program": "dft", "known_error": "On magnetic metals in our tests, it missed measured formation enthalpies by 0.08 eV per atom and volumes by 2% on average. Its competing phases and elements may have used any of our builds. Put on one zero, their energies agreed within 0.13 meV per atom in nine of ten, but about one magnetic run in fifty ended in another state."}, "notes": ["A learned potential took the relaxation's first steps, and DFT finished it. No distortion of lower symmetry was looked for, except any that an order of spins or orbitals brings, so the crystal may be unstable against one.", "The hull is built from a list of measured and predicted phases of these elements, in the same method. Most of those were relaxed by a learned potential and then loosely by DFT, which in a few left the potential's cell as it was.", "In our tests the cohesive energies of 22 transition metals missed by 0.4 eV per atom on average, and a compound carries its elements' errors in proportion.", "The states at the Fermi level are averaged over about 0.1 eV.", "A label such as Co1 counts that element's sites, in the structure's order.", "The formation energy is relative to antiferromagnetic bcc Cr, ferromagnetic fcc Co (lower in r²SCAN than its usual form) and ferromagnetic fcc Ni.", "Our list of phases has no other structure of this formula, so none was compared.", "r²SCAN puts the magnetic metals Cr, Fe and Co too low in energy beside many of their compounds, so one that has been made can seem unstable, most of all where that element is among its competing phases. In our tests, the formation energies of CoSb, Co₂P, Zr₂Co, HfCo₂, FeGe, FeSi and Cr₃Si lay about 0.1 to 0.2 eV per atom above measured ones, but those of Pt's alloys with Cr or Fe (CrPt₃, FePt, FePt₃ and Fe₃Pt) lay about as far below.", "A non-collinear magnetic order, of which none was calculated, may be lower.", "r²SCAN can give a metal moments that are too large, or that the real one lacks, and can choose the wrong order."], "caution": "Some of these results are doubtful; see the notes after them.", "structure": {"cell": {"a": 13.131, "b": 3.337, "c": 5.799, "beta": 105.75}, "sites": [["Cr", "4i", 0.09, 0, 0.4563], ["Co", "2a", 0, 0, 0], ["Co", "4i", 0.2694, 0, 0.355], ["Co", "4i", 0.3644, 0, 0.83], ["Ni", "4i", 0.1834, 0, 0.9099], ["Ni", "4i", 0.4523, 0, 0.2656]], "relaxed_in": "r²SCAN", "before_relaxation": {"source": "a calculated one from the Alexandria database", "space_group": "C2/m", "cell": {"a": 12.788, "b": 3.491, "c": 5.601, "beta": 105.53}, "sites": [["Cr", "4i", 0.0963, 0, 0.4485], ["Co", "2a", 0, 0, 0], ["Co", "4i", 0.2736, 0, 0.3708], ["Co", "4i", 0.366, 0, 0.8205], ["Ni", "4i", 0.1833, 0, 0.9078], ["Ni", "4i", 0.4545, 0, 0.2727]]}}, "values": {"formation_energy_eV_per_atom": 0.107, "energy_above_hull_meV_per_atom": 126, "cohesive_energy_eV_per_atom": 4.37, "band_gap_eV": 0.0, "states_at_fermi_level_per_eV_per_atom": 0.88, "unenhanced_sommerfeld_coefficient_mJ_per_K2_per_mol_of_atoms": 2.06, "density_g_per_cm3": 8.6, "volume_Å3_per_atom": 11.12, "magnetic_order": "ferrimagnetic", "kind_of_order_is_decided_in_this_method": true, "net_moment_μB_per_formula_unit": 10.67, "dimensions_of_bonding": 3, "is_polar": false, "nearest_neighbours_Å": {"Co–Co": 2.44, "Co–Ni": 2.44, "Ni–Ni": 2.44, "Cr–Ni": 2.49}, "neighbours": {"Cr": "5 Ni (4 at 2.49 and 1 at 2.58 Å), 6 Co at 2.51 to 2.59 Å and 1 Cr at 2.55 Å [cuboctahedron]", "Co1": "4 Co at 2.44 Å, 6 Ni (4 at 2.46 and 2 at 2.60 Å) and 2 Cr at 2.59 Å [cuboctahedron]", "Co2": "5 Co (2 at 2.45, 2 at 2.52 and 1 at 2.70 Å), 4 Ni (2 at 2.46, 1 at 2.52 and 1 at 2.59 Å) and 3 Cr (2 at 2.51 and 1 at 2.58 Å) [cuboctahedron]", "Co3": "5 Ni at 2.44 to 2.61 Å, 5 Co (2 at 2.44, 2 at 2.45 and 1 at 2.70 Å) and 2 Cr at 2.54 Å [cuboctahedron]", "Ni1": "4 Ni (2 at 2.44 and 2 at 2.45 Å), 7 Co at 2.44 to 2.60 Å and 1 Cr at 2.58 Å [cuboctahedron]", "Ni2": "3 Ni (2 at 2.45 and 1 at 2.67 Å), 5 Co at 2.46 to 2.61 Å and 4 Cr at 2.49 Å [cuboctahedron]"}, "lowest_mixture_of_other_formulas": [{"formula": "CoNi", "space_group": "Pmma", "share_of_atoms": 0.636, "formation_energy_eV_per_atom": -0.024, "structure_is_from": "our own calculations"}, {"formula": "Co3Ni", "space_group": "P6_3/mmc", "share_of_atoms": 0.182, "formation_energy_eV_per_atom": -0.021, "structure_is_from": "the Materials Project"}, {"formula": "Cr", "share_of_atoms": 0.182}], "energy_above_that_mixture_meV_per_atom": 126}, "notes_on_the_results": {"notes": ["In its magnetic order, a distortion shifts atoms by up to 0.03 Å, which is averaged out in the structure that is given."]}, "run_times": {"relaxation_and_ground_state": ["The learned potential PET-OMat, first guess at the structure, which DFT may not use (11 atoms): 10 s on 4 vCPUs (AMD EPYC).", "r²SCAN single point, 3 runs (11 atoms): from 19 s (288 k-points, light settings) to 52 s (80 k-points, spin-polarised) on 4 vCPUs (Intel Xeon), summing to 93 s.", "r²SCAN single point, 89 runs (spin-polarised): from 10 s (11 atoms, 240 k-points, light settings) to 90 s (11 atoms, 864 k-points) on 16 vCPUs, summing to 44 min.", "r²SCAN relaxation, 11 runs (spin-polarised): from 34 s (11 atoms, 405 k-points, 4 steps) to 4.8 min (11 atoms, 405 k-points, 17 steps) on 16 vCPUs (Intel Xeon), summing to 18 min.", "r²SCAN single point with band energies, 2 runs (11 atoms, 864 k-points, spin-polarised): 97 s (bands at 248 k-points) and 1.7 min (bands at 249 k-points) on 16 vCPUs (Intel Xeon).", "Together these used 17 vCPU-hours."]}}